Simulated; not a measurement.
{"formula": "YIr3Zn2", "space_group": "P6/mmm", "property": "relaxed structure and formation energy", "method": {"name": "r²SCAN", "program": "dft", "known_error": "On alloys and other crystals with few anions or none in our tests, it missed measured formation enthalpies by 0.05 eV per atom and volumes by 1.5% on average. Its competing phases and elements may have used any of our builds. Put on one zero, their energies agreed within 0.13 meV per atom in nine of ten, but about one magnetic run in fifty ended in another state."}, "notes": ["A learned potential took the relaxation's first steps, and DFT finished it. No distortion of lower symmetry was looked for, except any that an order of spins or orbitals brings, so the crystal may be unstable against one.", "The values with spin–orbit coupling rest on a further run, with no atom moved. All the others leave it out.", "The hull is built from a list of measured and predicted phases of these elements, in the same method. Most of those were relaxed by a learned potential and then loosely by DFT, which in a few left the potential's cell as it was.", "In our tests the cohesive energies of 22 transition metals missed by 0.4 eV per atom on average, and a compound carries its elements' errors in proportion.", "The states at the Fermi level are averaged over about 0.1 eV.", "The formation energy is relative to hcp Y (ferromagnetic in r²SCAN, unlike the real metal; the moments lower that metal by about 40 meV per Y atom), fcc Ir and hcp Zn.", "Our list of phases has no other structure of this formula, so none was compared."], "structure": {"cell": {"a": 5.391, "c": 3.999}, "sites": [["Y", "1a", 0, 0, 0], ["Ir", "3g", 0.5, 0, 0.5], ["Zn", "2c", "1/3", "2/3", 0]], "relaxed_in": "r²SCAN", "before_relaxation": {"source": "a calculated one from the Alexandria database", "space_group": "P6/mmm", "cell": {"a": 5.417, "c": 4.072}, "sites": [["Y", "1a", 0, 0, 0], ["Ir", "3g", 0.5, 0, 0.5], ["Zn", "2c", "1/3", "2/3", 0]]}}, "values": {"formation_energy_eV_per_atom": -0.458, "energy_above_hull_meV_per_atom": 126, "cohesive_energy_eV_per_atom": 5.2, "band_gap_eV": 0.0, "states_at_fermi_level_per_eV_per_atom": 0.77, "unenhanced_sommerfeld_coefficient_mJ_per_K2_per_mol_of_atoms": 1.81, "density_g_per_cm3": 13.14, "volume_Å3_per_atom": 16.77, "magnetic_order": "none", "formation_energy_with_spin_orbit_eV_per_atom": -0.468, "band_gap_with_spin_orbit_eV": 0.0, "states_at_fermi_level_with_spin_orbit_per_eV_per_atom": 0.8, "dimensions_of_bonding": 3, "is_polar": false, "nearest_neighbours_Å": {"Ir–Zn": 2.53, "Y–Zn": 3.11}, "neighbours": {"Y": "6 Zn at 3.11 Å, 12 Ir at 3.36 Å and 2 Y at 4.00 Å", "Ir": "4 Zn at 2.53 Å, 4 Ir at 2.70 Å and 4 Y at 3.36 Å [icosahedron]", "Zn": "6 Ir at 2.53 Å, 3 Zn at 3.11 Å and 3 Y at 3.11 Å"}, "lowest_mixture_of_other_formulas": [{"formula": "YIr2", "space_group": "Fd-3m", "share_of_atoms": 0.5, "formation_energy_eV_per_atom": -0.872, "structure_is_from": "the Materials Project"}, {"formula": "Ir4Zn9", "space_group": "I4/mmm", "share_of_atoms": 0.433, "formation_energy_eV_per_atom": -0.305, "structure_is_from": "our own calculations"}, {"formula": "IrZn", "space_group": "C2/m", "share_of_atoms": 0.067, "formation_energy_eV_per_atom": -0.24, "structure_is_from": "OQMD"}], "energy_above_that_mixture_meV_per_atom": 126}, "notes_on_the_results": {"notes": ["No lower state came from starting with parallel or opposed spins."]}, "run_times": {"relaxation_and_ground_state": ["The learned potential PET-MAD, first guess at the structure, which DFT may not use (6 atoms): 11 s on 4 vCPUs (AMD EPYC).", "r²SCAN single point, 11 runs: from 8 s (6 atoms, 432 k-points, light settings) to 24 s (12 atoms, 245 k-points, spin-polarised, light settings) on 4 vCPUs (Intel Xeon), summing to 2.6 min.", "r²SCAN single point, 3 runs (12 atoms, spin-polarised, light settings): from 16 s (216 k-points) to 26 s (240 k-points) on 16 vCPUs (Intel Xeon), summing to 62 s.", "r²SCAN relaxation (6 atoms, 490 k-points, 5 steps): 23 s on 4 vCPUs (Intel Xeon).", "r²SCAN single point with band energies (6 atoms, 640 k-points, bands at 185 k-points): 16 s on 4 vCPUs (Intel Xeon).", "r²SCAN single point with density of states (6 atoms, 216 k-points, 1,728-point k-mesh for the density of states): 12 s on 4 vCPUs (Intel Xeon).", "r²SCAN+SOC single point with density of states (6 atoms, 216 k-points, 1,728-point k-mesh for the density of states): 14 s on 16 vCPUs (Intel Xeon).", "Together these used 35 vCPU-minutes."]}}